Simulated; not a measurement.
{"fragment": "Si(CH3)(OC(CH3)(CHC(CH3)(O)))", "formula": "SiC6H10O2", "face": "Ir(111)", "about": "Part of a network of reactions for the thermal atomic layer deposition of Ir on itself. The slab was cut from the crystal at rev-vdW-DF2's lattice (a = 3.859 Å), and is 11.1 Å thick, with its lowest 67% of atoms held. In rev-vdW-DF2's tests of this slab with Cl, CO and an adatom, a finer k-mesh than the energies' moved an energy of adsorption by up to 0.02 eV (1.0%), a wider cell (where the site was the same) by 0.05 eV (2.3%), and more held layers by 0.06 eV (2.9%), where the percentages are of those energies' mean size.", "method": "Plane-wave PAW DFT. rev-vdW-DF2 made the structures and vibrations, from starts that learned potentials proposed, and r²SCAN+rVV10, optB88-vdW and RPBE are single points on those structures. optB88-vdW is close kin to rev-vdW-DF2, so their agreement shows little, and RPBE has no dispersion, so it binds large fragments too weakly. A star marks what is adsorbed. Each fragment is alone in its cell on a clean face, where a film that grows is crowded and rough. Energies are electronic, with no zero-point energy unless they say so. The slab is Ir96, with its lowest 64 atoms held, in a cell of 1.03 nm² by 30 Å, with a dipole correction. Its k-mesh is 2×2 shifted for structures and 3×3 shifted for energies, which are extrapolated from a Gaussian smearing of 0.2 eV. Each energy had a search for lower electronic states. rev-vdW-DF2's also tested for a magnet, and the other methods have spin only where it found one. Free molecules and solids were relaxed in rev-vdW-DF2 too, in cells and meshes of their own, and each method has one cutoff for them and the slab. Atoms count as bonded within 1.22 times the sum of their covalent radii plus 0.1 Å, and hollows of different stacking aren't told apart. Wavenumbers are with the slab held still, so by the reduced mass the stretch of a bond to one of its atoms is too low, by up to about half where that atom is much the lighter.", "search": "The learned potential PET-MAD relaxed 64 starts, which were made by docking it at random sites. It then tried 32 changes to the lowest. Another learned potential relaxed 96 more starts. DFT relaxed 5 of the proposed structures.", "known_errors": ["Against 9 binding energies of H, O and small molecules on Ru, Rh and Ir, derived from measurements, the mean absolute error was 0.33 eV (29% of the mean size) in rev-vdW-DF2, 0.49 (43%) in r²SCAN+rVV10, 0.33 (29%) in optB88-vdW and 0.29 (25%) in RPBE. In rev-vdW-DF2, all of them were too strong. RPBE's error is mostly that of NH₃ and two alkanes, which it binds too weakly or not at all. In rev-vdW-DF2, 7 differences between them of over 0.2 eV (0.61 on average) were 25% off, and 100% had the right sign. So rev-vdW-DF2 missed our pass mark (0.2 eV and 25%, with differences under 50% off and 85% right in sign). Trends between faces are barely tested. No measured case had a halogen, a precursor or a large ligand, or was on Mo or a compound.", "A random 75 early fragments were searched again, about three times as hard and from another seed. In rev-vdW-DF2 that found a state over 0.1 eV lower (3% of a mean formation energy) in 6 of them, by at most 0.8 eV. The larger ones among them had had about 50 to 65 starts on PET-MAD, where later ones have 112."], "first_starts_that_became_something_else_on_PET-MAD": {"cyclo[C(CH3)CHC(CH3)OSi(CH3)O]*": 8, "[CH3][C]([O])[CH]1[C]2([CH3])[O][Si]12[CH3]*": 1}, "formation_energy_eV": {"reaction": "6 CH4(g) + SiH4(g) + 2 H2O(g) → Si(CH3)(OC(CH3)(CHC(CH3)(O)))* + 11 H2(g)", "rev-vdW-DF2": 1.86, "r²SCAN+rVV10": 2.0, "optB88-vdW": 1.82, "RPBE": 5.05, "range": "3.23 eV, 120% of their mean size (0.18 eV without RPBE)", "signs": "agree"}, "in_rev-vdW-DF2": {"bonded": "Si to 3 Ir; C to 1 Ir (×2); O to 1 Ir", "bonds_to_the_slab_Å": {"Si5–Ir(s)": [2.35, 2.41, 2.93], "C7–Ir(s)": [2.12], "C12–Ir(s)": [2.18], "O19–Ir(s)": [2.11]}, "own_bonds_Å": {"C1–Si5": 1.87, "Si5–O6": 1.69, "O6–C7": 1.43, "C7–C8": 1.52, "C7–C12": 1.56, "C12–C14": 1.46, "C14–C15": 1.49, "C14–O19": 1.26}, "bader_charge_e": 0.56, "bader_charges_e": {"C1": -0.71, "Si5": 2.23, "O6": -1.3, "C7": 0.38, "C8": 0.02, "C12": -0.11, "C14": 0.83, "C15": 0.01, "O19": -1.06}, "work_function_eV": {"clean": 5.75, "with_it": 4.45}, "d_band_centre_of_the_bonded_atoms_when_clean_eV": -2.13, "largest_move_of_a_slab_atom_Å": 0.14, "wavenumbers_cm-1": "57 88 102 109 117 126 142 169 206 228 232 259 281 294 308 342 400 441 492 525 602 646 695 718 725 790 800 883 921 955 983 997 1019 1060 1075 1185 1212 1307 1336 1338 1376 1387 1391 1400 1407 1414 1516 2844 2922 2934 2942 2965 2975 2995 3015 3023 3058", "poses_and_their_eV_above_it_on_the_structures_mesh": [["Si to 3 Ir; C to 1 Ir (×2); O to 1 Ir", 0.0], ["Si to 3 Ir; O to 1 Ir (×2); C to 1 Ir (×2)", 0.02], ["Si to 3 Ir; C to 1 Ir (×3); O to 1 Ir", 0.11]], "structure_Å": "C1 0.00 0.00 3.42; H2 0.57 -0.72 4.02; H3 -0.29 0.84 4.06; H4 -0.90 -0.49 3.03; Si5 1.07 0.62 2.01; O6 2.43 1.17 2.83; C7 3.32 2.05 2.13; C8 3.14 3.41 2.78; H9 3.33 3.31 3.87; H10 2.12 3.80 2.63; H11 3.86 4.16 2.38; C12 4.82 1.65 2.18; H13 5.40 2.38 2.77; C14 5.00 0.29 2.71; C15 5.71 0.08 4.00; H16 5.78 -0.98 4.25; H17 5.20 0.63 4.81; H18 6.73 0.51 3.92; O19 4.53 -0.72 2.13; Ir(s) 2.89 1.85 0.07; Ir(s) 1.50 -0.63 0.06; Ir(s) 0.13 1.79 0.13; Ir(s) 5.59 1.77 0.14; Ir(s) 4.23 -0.64 0.04"}, "run_times": ["a search for a fragment's poses with the learned potential PET-MAD (115 atoms): 472 s on 16 vCPUs (AMD EPYC).", "relaxations with a learned potential, and not DFT (115 atoms): 24 s on one shared H100.", "rev-vdW-DF2 relaxation of a slab, 6 runs (96 to 115 atoms): 58 to 646 s each on 16 vCPUs (AMD EPYC, Intel Xeon).", "rev-vdW-DF2 single point on a slab, with a search for lower electronic states, 3 runs (96 to 115 atoms): 37 to 833 s each on 16 vCPUs (AMD EPYC, Intel Xeon).", "r²SCAN+rVV10 single point on a slab, with a search for lower electronic states, 2 runs (96 to 115 atoms): 276 to 594 s each on 16 vCPUs (AMD EPYC, Intel Xeon).", "optB88-vdW single point on a slab, with a search for lower electronic states, 2 runs (96 to 115 atoms): 70 to 111 s each on 16 vCPUs (AMD EPYC).", "RPBE single point on a slab, with a search for lower electronic states, 2 runs (96 to 115 atoms): 52 to 107 s each on 16 vCPUs (AMD EPYC, Intel Xeon).", "rev-vdW-DF2 force constants of an adsorbate by finite differences in the DFT code, 4 runs (115 atoms): 886 to 1,229 s each on 16 vCPUs (Intel Xeon)."]}